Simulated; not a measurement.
{"formula": "RbInSnCl6", "space_group": "P312", "property": "orbital make-up of the electronic states", "method": {"name": "r²SCAN+rVV10, with Löwdin's projections of the states", "program": "our DFT code", "known_error": "In our tests on 61 crystals, our DFT code and VASP agreed within 0.05 eV on a centre and 1 point on a share nine times in ten, but another choice of orbitals often changes a share by 10 to 60% of itself, and typically moves a centre by 0.1 eV, or by 0.3 for an early metal's d and 0.7 for a metal's p."}, "notes": ["Our DFT code projects the states on free atoms' orbitals, made orthogonal by Löwdin's method, and our own script averages over energy, so counts and shares are approximate.", "A shell's centre is the mean energy of the middle 80% of its filled states, over all its element's atoms, and its marks are the means around their 10% and 90% points. Its count includes its share of the bonds, so a formally empty shell has one too.", "Energies are from the valence-band top, and states are counted down to −17 eV. A shell may have gaps between its marks, so its centre is a mean and needn't be a level. Weight in a distant band can pull a mark far out, and the centre too.", "The shares of the highest filled and the lowest empty state are means over any states that are degenerate with them. Those within 0.3 eV can differ, since a flatter band nearby can outweigh that state.", "The rest of the states lies in shells that aren't named, such as most elements' outer s, or in no orbital, as between the atoms. Most metals' empty p shells aren't projected on, so their neighbours' counts and shares take in part of that weight.", "These states are calculated without spin–orbit coupling, which would split In 5p, Rb 4p and Sn 5p.", "The remaining notes are on the crystal's structure and ground state.", "The gap of a halide in r²SCAN+rVV10 is typically 25 to 35% too narrow, by our tests."], "values": {"filled_shells": {"Rb 4p": {"electrons_per_atom": 6.0, "centre_eV": -9.52, "lower_mark_eV": -9.6, "upper_mark_eV": -9.5}, "In 5s": {"electrons_per_atom": 0.8, "centre_eV": -7.05, "lower_mark_eV": -15.2, "upper_mark_eV": -5.4}, "In 5p": {"electrons_per_atom": 1.4, "centre_eV": null, "lower_mark_eV": null, "upper_mark_eV": -3.4}, "Sn 5s": {"electrons_per_atom": 2.0, "centre_eV": -4.23, "lower_mark_eV": -6.7, "upper_mark_eV": 0.0}, "Sn 5p": {"electrons_per_atom": 1.3, "centre_eV": null, "lower_mark_eV": null, "upper_mark_eV": -2.4}, "Cl 3p": {"electrons_per_atom": 5.5, "centre_eV": -2.41, "lower_mark_eV": -4.3, "upper_mark_eV": -1.5}}, "shares_within_0.3_eV_of_the_valence_band_top_percent": {"Cl 3p": 65, "Sn 5s": 33, "the rest": 2}, "shares_within_0.3_eV_of_the_conduction_band_bottom_percent": {"In 5s": 49, "Cl 3p": 34, "Sn 5p": 1, "the rest": 16}, "shares_of_the_highest_filled_state_percent": {"Cl 3p": 65, "Sn 5s": 33, "the rest": 1}, "shares_of_the_lowest_empty_state_percent": {"In 5s": 44, "Cl 3p": 30, "Sn 5s": 1, "the rest": 25}}, "structure": {"cell": {"a": 7.076, "c": 6.732}, "sites": [["Rb", "1a", 0, 0, 0], ["In", "1d", "1/3", "2/3", 0.5], ["Sn", "1f", "2/3", "1/3", 0.5], ["Cl", "6l", 0.0329, 0.387, 0.2802]], "relaxed_in": "r²SCAN+rVV10", "starting_structure": "a calculated one from the Alexandria database"}, "ground_state": {"method": "r²SCAN+rVV10", "program": "our DFT code", "energy_above_hull_meV_per_atom": 50, "magnetic_order": "none"}, "notes_on_the_results": {"notes": ["Part of In 5p lies far down, among the s bands, which pull its lower mark down to −14.9 eV, and can pull its centre too, which comes out at −8.20 eV, so neither is given as a value.", "Part of Sn 5p lies far down, among the s bands, which pull its lower mark down to −14.9 eV, and can pull its centre too, which comes out at −4.62 eV, so neither is given as a value.", "The highest energy at which Rb 4p holds most of the states is −9.46 eV, and the next band begins 3.05 eV above that."]}, "run_times": {"this_property": ["Our DFT code, r²SCAN+rVV10 single point with density of states (9 atoms, 4×4×4 k-mesh, 9×9×9 k-mesh for the density of states): 14 s on 16 vCPUs (AMD EPYC)."]}}